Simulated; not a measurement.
{"formula": "SrS", "space_group": "Fm-3m", "property": "relaxed structure and ground state", "method": {"name": "PBEsol", "program": "dft", "in_general": "The crystal is relaxed with density functional theory in a plane-wave PAW code, using PBEsol, a GGA functional, with spin. DFT starts from a learned potential's guess (PET-MAD or PET-OMat) where that lies near the starting structure, and from the starting structure too where the guess goes far. A few collinear magnetic orders are tried wherever a moment survives, and the relaxation keeps the starting symmetry unless such an order lowers it. All this is at 0 K, for perfectly ordered crystals, without zero-point energy, spin–orbit coupling, a Hubbard U or long-range dispersion forces."}, "structure": {"cell": {"a": 5.97}, "sites": [["Sr", "4a", 0, 0, 0], ["S", "4b", 0.5, 0.5, 0.5]], "relaxed_in": "PBEsol", "starting_structure": "a measured one from the Crystallography Open Database", "before_relaxation": {"space_group": "Fm-3m", "cell": {"a": 6.019}, "sites": [["Sr", "4a", 0, 0, 0], ["S", "4b", 0.5, 0.5, 0.5]]}}, "values": {"volume_Å3_per_atom": 26.59, "density_g_per_cm3": 3.74, "formation_energy_eV_per_atom": -2.2, "band_gap_eV": 2.29, "least_direct_gap_eV": 2.77, "magnetic_order": "none"}, "measured": ["Measured at an unlisted temperature: a = 6.019 Å (Rutt et al., Chemical Communications, 2006; COD 7101265). The relaxed volume is 2.4% smaller."], "notes_on_the_results": {"notes": ["Relaxed SrS: space group Fm-3m, 2 atoms in the primitive cell, 26.59 Å³ per atom, 3.74 g/cm³", "Neighbours: Sr has 6 S at 2.98 Å [SrS₆ octahedron]. S has 6 Sr at 2.98 Å.", "Formation energy: −2.200 eV per atom, from fcc Sr (space group Fm-3m) and orthorhombic S₈ (space group Fddd).", "Magnetism: no moments survive from a start with parallel spins.", "Band gap (PBEsol): 2.29 eV, indirect, from Γ to X. The least direct gap is 2.77 eV, at X."]}, "run_times": {"this_calculation": ["PBEsol single point, 2 runs (2 atoms): 1 s (6×6×6 k-mesh, spin-polarised) and 1 s (9×9×9 k-mesh) on 4 vCPUs (Intel Xeon).", "PBEsol relaxation (2 atoms, 6×6×6 k-mesh, 5 steps): 2 s on 4 vCPUs (Intel Xeon).", "PBEsol single point with band energies, 2 runs (2 atoms, 6×6×6 k-mesh): 1 s (bands at 46 k-points) and 1 s (bands at 6 k-points) on 4 vCPUs (Intel Xeon).", "Together these used 24 vCPU-seconds."]}}